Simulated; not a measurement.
{"formula": "SrCuIrO6", "space_group": "C2", "property": "electronic permittivity and Born charges", "method": {"name": "HSE06 perturbation theory, with the ions held, on the structure from r²SCAN, in its magnetic order and averaged over that order's domains", "program": "dft", "known_error": "In our tests of HSE06 on 15 magnetic insulators, beside four in which it gave no value or didn't finish, the electronic permittivity was typically 6% from the measured one, and no crystal's mean error was much over 10%, except in two compounds of Eu, whose values were 20 and 51% too high, but no tested crystal had a moment on a 4d or 5d metal."}, "notes": ["The indices and the reflectance, at normal incidence, hold well below the gap and above the vibrations, and the polarisability is by Clausius and Mossotti's relation. A single permittivity is a mean over directions, and the single index and the reflectance follow from the mean electronic permittivity. The principal indices are listed lowest first, and the birefringence is their spread.", "Tensors have x along a and y in the plane of a and b, and a Born tensor is that of the atom at its site's listed position, with a row for each direction of the field. An element's sites are numbered in the structure's order.", "The structure's stability wasn't tested in HSE06.", "The values leave out spin–orbit coupling.", "The remaining notes are on the crystal's structure and ground state.", "r²SCAN binds monovalent Cu in oxides too weakly against divalent Cu and the metal, by about 0.1 eV for each Cu atom in our test against measurement. So it makes Cu₂O unstable against CuO and Cu, though the real one is stable.", "The magnetic orders were compared without spin–orbit coupling, which is strong on Ir, and can change which is lowest.", "r²SCAN can choose the wrong magnetic order, or give one to a crystal that really has none."], "caution": "Some of these results are doubtful; see the notes after them.", "values": {"electronic_permittivity": 6.13, "refractive_index": 2.48, "principal_refractive_indices": [1.976, 2.635, 2.747], "birefringence": 0.77, "reflectance_below_the_gap": 0.18, "electronic_polarisability_Å3_per_formula_unit": 18.4, "electronic_permittivity_tensor": [[6.92, 0, 0.28], [0, 7.54, 0], [0.28, 0, 3.93]], "born_charges_e": [{"site": "Sr", "mean": 2.98, "tensor": [[2.71, 0, 0.12], [0, 2.47, 0], [0.11, 0, 3.76]]}, {"site": "Cu", "mean": 2.68, "tensor": [[3.22, 0, 0.57], [0, 4.4, 0], [0.12, 0, 0.41]]}, {"site": "Ir", "mean": 6.06, "tensor": [[7.96, 0, -1.27], [0, 6.32, 0], [0.05, 0, 3.92]]}, {"site": "O1", "mean": -2.06, "tensor": [[-1.42, 0.52, -0.21], [-0.06, -3.48, -0.31], [-0.54, -0.44, -1.27]]}, {"site": "O2", "mean": -1.6, "tensor": [[-1.78, 0.78, -0.7], [0.43, -1.52, 1.0], [-0.23, 0.71, -1.48]]}, {"site": "O3", "mean": -2.21, "tensor": [[-3.73, -0.34, 1.2], [-1.51, -1.59, -0.2], [0.63, -0.33, -1.29]]}]}, "structure": {"cell": {"a": 5.431, "b": 8.54, "c": 5.273, "beta": 94.79}, "sites": [["Sr", "2a", 0, 0, 0], ["Cu", "2b", 0, 0.6964, 0.5], ["Ir", "2b", 0, 0.3525, 0.5], ["O", "4c", 0.123, 0.5351, 0.6957], ["O", "4c", 0.158, 0.2349, 0.7426], ["O", "4c", 0.1948, 0.8456, 0.673]], "relaxed_in": "r²SCAN", "starting_structure": "a calculated one from the Alexandria database"}, "ground_state": {"method": "r²SCAN", "program": "dft", "energy_above_hull_meV_per_atom": 83, "magnetic_order": "antiferromagnetic"}, "notes_on_the_results": {"notes": ["Where the gap without exact exchange is narrow or closed, as it is here, HSE06's electronic permittivity can be far off.", "The remaining notes are on the crystal's structure and ground state.", "Without a U, the gap in r²SCAN of a compound with moments on an open d shell can be several times too narrow."]}, "run_times": {"this_property": ["HSE06 single point (18 atoms, 40 k-points, spin-polarised): 3.3 min on 16 vCPUs (Intel Xeon).", "HSE06 DFPT permittivity and Born charges with their ground state (18 atoms, 40 k-points, further k-points of its own for the field's response, spin-polarised): 14 min on 32 vCPUs (Intel Xeon).", "Together these used 8.3 vCPU-hours."]}}